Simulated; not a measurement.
{"material": "amorphous Mg₀.₆Al₀.₄O₁.₂ on 4H-SiC", "family": "amorphous insulators on GaN and silicon carbide", "design": {"channel": "4H-SiC", "host": "Mg", "guest": "Al", "share": 0.4, "nitrogen": 0}, "what": "one cell of amorphous Mg₀.₆Al₀.₄O₁.₂", "formula": "Al24Mg36O72", "method": "Quenched from the melt with the learned potential PET-MAD, which also gave the vibrations, and relaxed with its cell in r²SCAN (our DFT code). The gap with vibrations is from one snapshot, so its difference from the gap at rest is noisy. A gap is at Γ. It passes over one filled level for every 20 anions, and up to as many empty ones that are spread over fewer than ten atoms. The optical permittivity is from r²SCAN in VASP.", "check_against_measurements": {"summary": "Barriers for holes were compared with 18 photoemission values from three groups, mostly of simple oxides on GaN. A change of insulator within one group's values was 0.63 eV off, against 1.03 eV for predicting no change, but among the metal oxides alone it was hardly better than predicting no change. Barriers for electrons failed the same check (1.6 eV off, no better than no change), and oxynitrides, the interface's own dipole and the other properties are unchecked.", "properties": {"barrier for holes": {"bar": "missed, with an error in a change of 0.63 eV, where 0.5 was allowed and predicting no change gives 1.03", "least_change_taken_as_resolved": "0.65 eV"}}, "failed": {"barrier for electrons": "an error in a change of 1.63 eV, against a bar of 0.50 and 1.60 for predicting no change"}}, "known_limit": "Against 12 measured cases on GaN and SiC, ten of this method's conduction edges were within about 0.8 eV, as often high as low. MgO's was about 3 eV too low, and that of an oxide of Al and Ti 1.5 eV too high. So a change in the barrier for electrons between insulators was no better than predicting none.", "caveats": ["By our own rule, a cell is partly crystallised if its cations' strongest Bragg peak is over half a perfect crystal's. Glassy ones have 0.15 to 0.4 of it, and some lie between.", "The hybrid's gaps of these glasses can miss those of real films by about 2 eV either way. Silica's is 9.9 eV against a measured 8.9 (Afanas'ev and Stesmans, 2000), and MgO's barriers on GaN are 2.3 eV for holes and 0.1 for electrons, against a measured 1.2 and 2.8 (Supardan and colleagues, 2019)."], "quench_ps": 14.7, "partly_crystallised": false, "density_g_cm3": 2.764, "optical_permittivity_zz": 2.668, "gap_ev": {"r2scan": 3.707, "hse06": 4.74, "dielectric_dependent_pbe0": 6.683, "dielectric_dependent_pbe0_with_vibrations": 6.444}, "cations": {"Al": {"anions_around": 4.125, "median_bond_angstrom": 1.77}, "Mg": {"anions_around": 4.444, "median_bond_angstrom": 2.018}}, "largest_force_left_ev_angstrom": 0.041, "structure_from_learned_potential": {"lattice_angstrom": [[11.69, 0.0, 0.0], [0.0, 11.69, 0.0], [0.0, 0.0, 11.69]], "sites_fractional": [["Mg", 0.6022, 0.7805, 0.7252], ["Al", 0.1261, 0.6663, 0.321], ["O", 0.4492, 0.8312, 0.7426], ["O", 0.2517, 0.422, 0.5004], ["O", 0.599, 0.2284, 0.8792], ["O", 0.5877, 0.4954, 0.4759], ["Mg", 0.7726, 0.0708, 0.331], ["Mg", 0.1211, 0.8632, 0.9956], ["Al", 0.4784, 0.1791, 0.9564], ["O", 0.3428, 0.2362, 0.909], ["O", 0.9212, 0.6366, 0.6499], ["Al", 0.9829, 0.2656, 0.3113], ["O", 0.8288, 0.4301, 0.5146], ["Mg", 0.8725, 0.6209, 0.163], ["O", 0.2419, 0.0102, 0.4448], ["O", 0.4315, 0.2768, 0.6061], ["Mg", 0.5454, 0.2022, 0.2431], ["O", 0.8606, 0.2065, 0.3648], ["Al", 0.566, 0.8974, 0.2762], ["O", 0.4689, 0.0205, 0.9774], ["O", 0.957, 0.2422, 0.6453], ["O", 0.9617, 0.5208, 0.0562], ["O", 0.0348, 0.0259, 0.4917], ["Al", 0.2368, 0.9771, 0.8024], ["O", 0.7467, 0.3879, 0.0393], ["O", 0.0945, 0.4885, 0.8687], ["O", 0.794, 0.5065, 0.2627], ["Mg", 0.8297, 0.2198, 0.5298], ["Mg", 0.4329, 0.8531, 0.9068], ["O", 0.8335, 0.7632, 0.8523], ["Mg", 0.8035, 0.914, 0.7689], ["Mg", 0.7982, 0.8064, 0.0322], ["Al", 0.8725, 0.0109, 0.9765], ["O", 0.658, 0.8584, 0.3892], ["O", 0.0583, 0.6039, 0.444], ["Al", 0.6853, 0.4009, 0.548], ["Mg", 0.0348, 0.3441, 0.7903], ["Al", 0.056, 0.5939, 0.5905], ["Mg", 0.3247, 0.9987, 0.0625], ["Mg", 0.7603, 0.2356, 0.9381], ["O", 0.3078, 0.0446, 0.2204], ["O", 0.5086, 0.5265, 0.1792], ["Mg", 0.3714, 0.4364, 0.6163], ["Al", 0.2587, 0.8854, 0.2438], ["O", 0.4489, 0.6973, 0.9696], ["Mg", 0.3251, 0.4132, 0.9173], ["Al", 0.7882, 0.7991, 0.3398], ["Al", 0.7876, 0.3715, 0.1914], ["O", 0.6194, 0.0421, 0.2413], ["Mg", 0.0092, 0.1139, 0.7427], ["O", 0.4933, 0.5179, 0.6994], ["Mg", 0.2791, 0.6919, 0.9751], ["O", 0.514, 0.0424, 0.5356], ["O", 0.2476, 0.5192, 0.0419], ["Al", 0.186, 0.4348, 0.3665], ["O", 0.9027, 0.0305, 0.8311], ["O", 0.2767, 0.3393, 0.2862], ["O", 0.9294, 0.323, 0.1841], ["O", 0.7323, 0.6458, 0.0333], ["O", 0.651, 0.9348, 0.7047], ["O", 0.2024, 0.2008, 0.5676], ["Mg", 0.4866, 0.9893, 0.6949], ["O", 0.5732, 0.8331, 0.143], ["Al", 0.9003, 0.9615, 0.4978], ["Mg", 0.2282, 0.2017, 0.2048], ["Mg", 0.9816, 0.2415, 0.0518], ["Al", 0.1007, 0.5516, 0.0072], ["Al", 0.5469, 0.6001, 0.5801], ["O", 0.0988, 0.6959, 0.9567], ["O", 0.8124, 0.7786, 0.1964], ["Mg", 0.0826, 0.3226, 0.5563], ["Al", 0.746, 0.6428, 0.8841], ["O", 0.0531, 0.4563, 0.657], ["O", 0.2031, 0.0298, 0.9454], ["O", 0.9592, 0.9036, 0.0422], ["O", 0.1477, 0.2337, 0.0619], ["O", 0.3438, 0.0604, 0.7394], ["Mg", 0.5702, 0.3732, 0.7856], ["Mg", 0.3164, 0.7317, 0.7108], ["O", 0.2744, 0.3973, 0.7484], ["O", 0.2602, 0.838, 0.8552], ["O", 0.1309, 0.211, 0.8115], ["Mg", 0.3172, 0.2728, 0.4525], ["Al", 0.475, 0.5891, 0.8527], ["Al", 0.1136, 0.0318, 0.3583], ["Mg", 0.6182, 0.4847, 0.3068], ["O", 0.3182, 0.5992, 0.8254], ["O", 0.268, 0.8418, 0.0956], ["O", 0.128, 0.9939, 0.6989], ["Mg", 0.5688, 0.3943, 0.0732], ["Mg", 0.9712, 0.8547, 0.2077], ["O", 0.8293, 0.6858, 0.4272], ["O", 0.6119, 0.6537, 0.8285], ["Al", 0.8686, 0.4469, 0.9653], ["O", 0.2319, 0.7706, 0.3433], ["Mg", 0.9758, 0.6672, 0.8272], ["O", 0.9166, 0.317, 0.9077], ["O", 0.0945, 0.1663, 0.3], ["Mg", 0.2961, 0.2259, 0.7165], ["Mg", 0.395, 0.0367, 0.3877], ["O", 0.6695, 0.6886, 0.6042], ["O", 0.8471, 0.5363, 0.846], ["O", 0.2157, 0.5531, 0.283], ["Mg", 0.8581, 0.4701, 0.6803], ["O", 0.7848, 0.0556, 0.5065], ["Mg", 0.9, 0.5267, 0.3988], ["O", 0.8503, 0.1398, 0.0445], ["Mg", 0.5642, 0.6726, 0.0908], ["Al", 0.1939, 0.5244, 0.7601], ["O", 0.7353, 0.9462, 0.9728], ["O", 0.4923, 0.4527, 0.9231], ["Mg", 0.6601, 0.9535, 0.5391], ["Mg", 0.334, 0.4859, 0.1872], ["O", 0.4523, 0.1957, 0.3852], ["O", 0.6595, 0.257, 0.5168], ["O", 0.4888, 0.241, 0.0924], ["O", 0.4194, 0.6769, 0.5537], ["O", 0.0186, 0.6922, 0.2244], ["O", 0.4247, 0.8824, 0.3281], ["O", 0.8549, 0.8591, 0.5986], ["O", 0.6509, 0.3313, 0.2392], ["Al", 0.8158, 0.7152, 0.5732], ["Al", 0.5258, 0.1938, 0.5206], ["O", 0.8806, 0.9227, 0.3508], ["Mg", 0.3712, 0.7571, 0.4234], ["Al", 0.2025, 0.1814, 0.9367], ["O", 0.1648, 0.6508, 0.6755], ["O", 0.1106, 0.9314, 0.2518], ["Al", 0.1682, 0.0547, 0.5684], ["O", 0.7027, 0.4081, 0.6967], ["Mg", 0.6107, 0.9815, 0.0698], ["O", 0.0459, 0.3772, 0.3928]]}, "structure_after_r2scan": {"lattice_angstrom": [[11.446, -0.156, -0.229], [-0.156, 11.938, 0.126], [-0.229, 0.126, 11.767]], "sites_fractional": [["Mg", 0.5691, 0.7679, 0.6876], ["Al", 0.1291, 0.6606, 0.3206], ["O", 0.4287, 0.8364, 0.7389], ["O", 0.2621, 0.4197, 0.4932], ["O", 0.5915, 0.2319, 0.8768], ["O", 0.5886, 0.4823, 0.4728], ["Mg", 0.7748, 0.0658, 0.3303], ["Mg", 0.1193, 0.8587, 0.9979], ["Al", 0.4756, 0.1786, 0.9576], ["O", 0.3396, 0.238, 0.9093], ["O", 0.9387, 0.6371, 0.6531], ["Al", 0.9846, 0.2598, 0.3089], ["O", 0.8294, 0.4444, 0.5221], ["Mg", 0.8742, 0.6225, 0.1582], ["O", 0.2479, 0.019, 0.4548], ["O", 0.4389, 0.2758, 0.6096], ["Mg", 0.544, 0.2041, 0.2435], ["O", 0.8614, 0.2011, 0.3643], ["Al", 0.5601, 0.9009, 0.2744], ["O", 0.4698, 0.0236, 0.9818], ["O", 0.9571, 0.2367, 0.6414], ["O", 0.9586, 0.5218, 0.051], ["O", 0.0377, 0.0269, 0.4931], ["Al", 0.2414, 0.9846, 0.8122], ["O", 0.7418, 0.3899, 0.0388], ["O", 0.0837, 0.4984, 0.8579], ["O", 0.7971, 0.5077, 0.2583], ["Mg", 0.8332, 0.2039, 0.5271], ["Mg", 0.4464, 0.8528, 0.9068], ["O", 0.8403, 0.7641, 0.8547], ["Mg", 0.801, 0.902, 0.7609], ["Mg", 0.8041, 0.8074, 0.03], ["Al", 0.8696, 0.0098, 0.9696], ["O", 0.6562, 0.8581, 0.3858], ["O", 0.0551, 0.5989, 0.4395], ["Al", 0.6896, 0.3885, 0.5449], ["Mg", 0.0171, 0.344, 0.778], ["Al", 0.0627, 0.586, 0.5853], ["Mg", 0.3261, 0.9949, 0.0689], ["Mg", 0.754, 0.2397, 0.9346], ["O", 0.3108, 0.0481, 0.2225], ["O", 0.5084, 0.5271, 0.1793], ["Mg", 0.3723, 0.4296, 0.6173], ["Al", 0.2618, 0.8808, 0.2539], ["O", 0.4497, 0.6996, 0.9738], ["Mg", 0.3251, 0.4119, 0.9218], ["Al", 0.7857, 0.7998, 0.3369], ["Al", 0.7886, 0.3752, 0.1895], ["O", 0.6169, 0.0434, 0.2419], ["Mg", 0.0075, 0.1116, 0.7427], ["O", 0.4885, 0.5233, 0.6949], ["Mg", 0.2807, 0.6926, 0.9901], ["O", 0.5114, 0.0447, 0.5355], ["O", 0.2461, 0.5133, 0.0414], ["Al", 0.1885, 0.4294, 0.3615], ["O", 0.8983, 0.023, 0.8251], ["O", 0.2774, 0.3388, 0.2829], ["O", 0.9271, 0.3185, 0.1818], ["O", 0.7283, 0.6521, 0.0294], ["O", 0.6442, 0.9145, 0.6899], ["O", 0.2041, 0.2038, 0.5734], ["Mg", 0.483, 0.9878, 0.6916], ["O", 0.5649, 0.8371, 0.1449], ["Al", 0.9033, 0.9568, 0.4971], ["Mg", 0.2303, 0.2003, 0.2038], ["Mg", 0.9777, 0.2471, 0.0472], ["Al", 0.0995, 0.5485, 0.9998], ["Al", 0.5698, 0.5826, 0.5801], ["O", 0.1007, 0.6939, 0.959], ["O", 0.81, 0.7767, 0.196], ["Mg", 0.0826, 0.3204, 0.5551], ["Al", 0.736, 0.6554, 0.8805], ["O", 0.0754, 0.4523, 0.6509], ["O", 0.2039, 0.0359, 0.9494], ["O", 0.9598, 0.9064, 0.044], ["O", 0.146, 0.2362, 0.0612], ["O", 0.3505, 0.0663, 0.7479], ["Mg", 0.5587, 0.3752, 0.7845], ["Mg", 0.2866, 0.7447, 0.7438], ["O", 0.2829, 0.3983, 0.7538], ["O", 0.2561, 0.847, 0.8713], ["O", 0.1208, 0.2172, 0.8159], ["Mg", 0.3179, 0.2712, 0.4535], ["Al", 0.4698, 0.5941, 0.8554], ["Al", 0.1176, 0.0323, 0.3631], ["Mg", 0.6197, 0.4805, 0.3061], ["O", 0.3123, 0.6016, 0.8331], ["O", 0.2646, 0.8415, 0.1071], ["O", 0.1308, 0.999, 0.7045], ["Mg", 0.5661, 0.3974, 0.0736], ["Mg", 0.974, 0.854, 0.2109], ["O", 0.8277, 0.6903, 0.4279], ["O", 0.5982, 0.673, 0.8223], ["Al", 0.8588, 0.4512, 0.9599], ["O", 0.2399, 0.7613, 0.3514], ["Mg", 0.9747, 0.6609, 0.8286], ["O", 0.9064, 0.3263, 0.9039], ["O", 0.0952, 0.1617, 0.2976], ["Mg", 0.2978, 0.228, 0.7249], ["Mg", 0.3963, 0.0418, 0.3861], ["O", 0.7054, 0.6493, 0.6275], ["O", 0.8272, 0.5437, 0.8455], ["O", 0.2131, 0.5491, 0.2802], ["Mg", 0.8152, 0.5114, 0.6802], ["O", 0.7858, 0.0456, 0.5036], ["Mg", 0.8927, 0.5343, 0.3997], ["O", 0.849, 0.1377, 0.0313], ["Mg", 0.567, 0.6763, 0.0969], ["Al", 0.1944, 0.5187, 0.7538], ["O", 0.7304, 0.9408, 0.9731], ["O", 0.4941, 0.4586, 0.9222], ["Mg", 0.6522, 0.9521, 0.5307], ["Mg", 0.3323, 0.4835, 0.1894], ["O", 0.4535, 0.1996, 0.3865], ["O", 0.6676, 0.248, 0.516], ["O", 0.4882, 0.2429, 0.0906], ["O", 0.4915, 0.7025, 0.5428], ["O", 0.0213, 0.6956, 0.2214], ["O", 0.4202, 0.8882, 0.3311], ["O", 0.8652, 0.8553, 0.5996], ["O", 0.6515, 0.3337, 0.2398], ["Al", 0.8315, 0.7148, 0.5735], ["Al", 0.527, 0.1932, 0.524], ["O", 0.8816, 0.9215, 0.3501], ["Mg", 0.3862, 0.7597, 0.4328], ["Al", 0.1975, 0.1837, 0.9396], ["O", 0.1804, 0.6453, 0.6619], ["O", 0.1153, 0.9268, 0.2677], ["Al", 0.1724, 0.0595, 0.5746], ["O", 0.6885, 0.4033, 0.6915], ["Mg", 0.6147, 0.9831, 0.0729], ["O", 0.0498, 0.3677, 0.3912]]}, "run_times": ["r²SCAN and HSE06 on the channel's crystal in our DFT code (8 atoms): 8 s on 16 vCPUs (Intel Xeon).", "melt, quench and vibrations of the glass with PET-MAD, 6 runs (132 atoms): 1,480 to 3,333 s each on 4 vCPUs (AMD EPYC, Intel Xeon).", "r²SCAN relaxation of the glass in our DFT code, 6 runs (132 atoms): 103 to 296 s each on 16 vCPUs (AMD EPYC).", "levels of the glass in our DFT code, once with HSE06 and twice with dielectric-dependent PBE0, 6 runs (132 atoms): 271 to 443 s each on 16 vCPUs (AMD EPYC).", "melt and quench of the insulator on the channel with PET-MAD, 10 runs (301 atoms): 919 to 1,281 s each on 16 vCPUs (AMD EPYC, Intel Xeon).", "r²SCAN relaxation of the stack in our DFT code, 10 runs (397 atoms): 138 to 260 s each on 16 vCPUs (AMD EPYC, Intel Xeon)."]}